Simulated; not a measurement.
{"material": "amorphous SiO₂/largely crystalline HfO₂ with an oxide layer of 75% Ho and 25% Ge", "family": "dipole layers between amorphous silica and largely crystalline hafnia", "design": {"dopant": "Ho", "codopant": "Ge", "share": 25}, "added_cations_1e14_per_cm2": {"Ge": 1.81, "Ho": 5.44}, "method": "Learned potentials made this structure. NEP89 quenched the two films, and PET-MAD relaxed them, and then, with every mass set to 25 u, melted the middle of the stack at 5000 K, held it at 3200 K for 4.5 ps, cooled it to 1400 K in 9 ps and then to 100 K, and relaxed it. r²SCAN in our DFT code at 500 eV (PAW, Γ point, dipole correction) then relaxed it for up to 12 steps, towards 0.12 eV/Å. Atoms tagged 0 stayed where the potentials put them, and those tagged 2 moved as one body. The undoped stacks' and crystalline oxides' values were calculated beforehand in our DFT code, with the same PAW files. A threshold shift is the vacuum step of a blank, which is the same stack with a layer of HfO₂, less this stack's. The learned potential is poor for open 4f shells, so it melted Y in place of Ho, and only the DFT relaxation tells the two apart. There Ho is trivalent, with its 4f electrons held in the core, so their levels are left out of the gap.", "check_against_measurements": "This method missed its check: for six elements, differences between mean shifts were 0.32 V off, where 0.25 was allowed and predicting no change gives 0.44. That supports a large change's direction, and not its size. The other quantities are unchecked. No measured shift was compared for Ge. No measured shift was compared for Ho.", "limits": "There is no silicon channel, gate metal or fixed charge, and the layer was put at the interface by hand. The potentials have no explicit long-range electrostatics. PET-MAD's energies favour large dipoles more than r²SCAN's do, so it probably exaggerates differences between layers. The slab's free faces can set its gap. The melt's height is fixed by an assumed volume for each oxide, which the added thickness mostly repeats.", "note": "This is one small glass. Its step scatters from glass to glass by 0.6 to 1.2 V, depending on the layer, so only the mean of many is a prediction. A state's shares are as our DFT code divides it among the atoms, and another division would give other shares.", "caution": "Some of these results are doubtful; see the notes after them.", "zero_of_the_shifts": "The blank only adds HfO₂ to HfO₂, which should shift nothing, yet its vacuum step lies 0.26 ± 0.05 V from that of the stack with no layer, for an unknown cause. So the zero of these shifts is unsure by about that much, and those from the blank were mostly more negative than the measured ones.", "threshold_shift_of_all_cells_V": {"mean": -0.332, "standard_error": 0.077, "cells": 127, "mean_from_the_stack_with_no_layer": -0.067}, "r2SCAN": {"vacuum_step_hafnia_less_silica_eV": -2.176, "slab_gap_eV": 3.841, "highest_filled_state_shares": {"O": 0.94, "Si": 0.0, "Hf": 0.04, "Ho": 0.01, "Ge": 0.0}, "lowest_empty_state_shares": {"O": 0.4, "Si": 0.0, "Hf": 0.59, "Ho": 0.0, "Ge": 0.01}, "threshold_shift_V": 0.271, "largest_force_left_eV_per_angstrom": 0.041, "dopants": {"Ge": {"effective_coordination_number": 4.37, "oxygen_bond_angstrom": 1.775, "share_of_its_oxygens_on_Si": 0.33, "share_of_its_oxygens_on_Hf": 0.56}, "Ho": {"effective_coordination_number": 5.18, "oxygen_bond_angstrom": 2.243, "share_of_its_oxygens_on_Si": 0.37, "share_of_its_oxygens_on_Hf": 0.67}}, "Si_O_Si_bridges": 42, "oxygens_on_one_Si": 12, "O_O_bonds": 0}, "structure_from_the_learned_potentials": {"cell_angstrom": [10.5, 10.5, 29.0], "elements": "O O O O O Si O Si O O O O Si O Si O Si O Si O O O O Si O Si Si Si O Si O O O Si O Si Si O Si Si O O Si O O Si O Si O O O O O O O Si Si O O O O Si O O O O O O Si O O Si O Hf O O O O Hf Hf O O Hf O O Hf O O Hf O Hf O O O O O Hf O Hf O O O O O O O Hf O O O Hf Hf Hf O O Hf O Hf Hf O O O Hf Hf Hf O O O O O O Hf Hf Hf O O Hf O O O O O O Hf Ho O Ho O Ho O Ho Ho O O O O O Ge O Ho O O Ge O O", "tags": "000101110101011001100000000101101110000000101101110011000101111110111101122221211211221121212222121122221221211221121212221111222112111211111212111111111111111111111", "positions_angstrom": [[1.98, 3.914, 7.85], [7.871, 2.614, 7.968], [5.545, 5.747, 6.472], [5.507, 8.533, 10.507], [4.013, 0.08, 5.892], [2.242, 2.324, 13.01], [3.844, 4.847, 10.709], [0.901, 4.738, 11.628], [9.98, 6.447, 5.09], [8.769, 2.075, 16.061], [4.756, 4.007, 8.24], [7.143, 1.71, 18.336], [0.583, 4.335, 8.58], [7.353, 9.84, 9.548], [4.021, 8.586, 11.124], [0.914, 9.46, 8.83], [7.845, 2.907, 6.353], [1.263, 3.196, 12.017], [2.262, 10.178, 9.334], [8.814, 4.104, 5.832], [8.344, 1.584, 5.518], [6.611, 7.559, 8.149], [1.002, 4.284, 5.437], [5.262, 9.753, 6.508], [1.362, 9.98, 6.316], [8.335, 0.04, 6.04], [10.143, 5.045, 5.931], [1.937, 10.188, 12.064], [5.351, 8.254, 5.885], [7.672, 5.388, 10.753], [1.553, 0.826, 13.197], [2.798, 0.661, 8.144], [8.684, 2.417, 13.253], [7.603, 0.264, 10.897], [3.702, 2.037, 12.311], [9.176, 7.733, 5.729], [5.084, 4.227, 6.67], [10.095, 8.07, 7.026], [2.203, 3.553, 6.262], [0.196, 9.522, 7.381], [6.27, 3.27, 6.102], [4.989, 9.603, 8.095], [5.279, 2.068, 11.918], [9.394, 0.018, 7.295], [8.446, 1.534, 10.307], [5.072, 4.279, 9.806], [2.123, 1.965, 5.957], [3.724, 5.641, 12.131], [0.912, 8.979, 12.048], [6.26, 5.356, 9.933], [6.756, 10.362, 6.379], [8.835, 9.25, 5.111], [3.929, 7.202, 11.898], [3.508, 9.684, 12.218], [10.26, 2.956, 8.753], [2.582, 0.539, 6.544], [6.294, 7.138, 6.602], [3.114, 8.874, 9.806], [7.734, 7.048, 5.921], [4.473, 5.125, 13.427], [8.514, 4.141, 10.132], [8.594, 3.714, 16.037], [10.207, 5.484, 12.404], [2.106, 5.563, 12.447], [1.936, 0.537, 10.651], [10.331, 5.324, 7.533], [5.497, 2.894, 10.536], [0.883, 4.995, 10.031], [8.745, 2.767, 9.319], [7.358, 5.014, 12.33], [3.7, 4.014, 5.854], [6.139, 8.861, 9.058], [6.164, 0.728, 11.59], [1.773, 7.365, 22.382], [5.271, 0.682, 23.91], [0.023, 0.996, 22.083], [5.27, 3.489, 23.848], [8.318, 7.177, 16.445], [8.774, 2.115, 22.377], [5.208, 1.199, 17.907], [10.009, 4.368, 15.478], [1.771, 0.683, 23.905], [1.839, 6.49, 17.622], [10.434, 7.714, 18.118], [5.275, 8.742, 23.856], [5.274, 7.366, 22.386], [5.376, 10.21, 19.733], [8.276, 4.105, 17.578], [3.524, 10.031, 23.481], [1.776, 2.212, 20.293], [0.025, 10.033, 23.479], [7.34, 4.187, 15.045], [3.523, 0.997, 22.089], [8.774, 5.93, 23.907], [5.268, 5.929, 23.909], [7.027, 8.774, 21.904], [9.116, 1.077, 17.981], [0.023, 6.249, 22.087], [7.249, 3.418, 19.596], [0.268, 2.343, 18.097], [1.772, 5.929, 23.903], [3.523, 6.25, 22.087], [1.769, 3.49, 23.842], [7.022, 6.25, 22.094], [2.774, 2.612, 18.057], [3.516, 3.519, 21.892], [0.02, 4.778, 23.472], [3.447, 7.794, 18.172], [0.023, 8.77, 21.901], [9.824, 10.325, 16.425], [0.062, 3.825, 19.769], [3.519, 4.779, 23.473], [5.272, 2.115, 22.38], [1.751, 4.788, 20.289], [1.758, 8.102, 20.207], [7.024, 10.032, 23.485], [5.18, 7.624, 20.231], [1.772, 2.114, 22.374], [6.954, 9.059, 19.865], [1.776, 8.74, 23.851], [8.772, 3.491, 23.846], [0.018, 3.52, 21.889], [9.834, 8.35, 16.019], [3.324, 3.729, 19.761], [10.376, 8.825, 19.773], [6.783, 7.899, 18.251], [7.021, 3.524, 21.894], [7.023, 1.0, 22.096], [8.775, 8.742, 23.859], [5.223, 2.695, 19.961], [5.923, 2.755, 13.255], [7.021, 4.78, 23.478], [5.143, 6.512, 18.39], [3.601, 8.997, 19.765], [5.013, 2.629, 16.611], [8.778, 0.683, 23.907], [6.591, 8.363, 16.244], [3.634, 5.205, 18.444], [1.181, 7.442, 15.983], [6.448, 5.215, 19.074], [8.956, 2.249, 20.098], [3.532, 8.773, 21.9], [8.717, 7.66, 20.277], [8.774, 7.369, 22.387], [8.615, 6.209, 18.434], [9.951, 7.712, 14.131], [0.771, 5.954, 14.337], [7.811, 9.306, 15.013], [8.884, 0.564, 14.278], [8.346, 6.813, 10.658], [9.52, 7.968, 12.004], [4.735, 4.453, 15.414], [2.329, 3.012, 14.469], [0.464, 5.068, 18.068], [5.701, 10.054, 16.873], [8.575, 9.974, 19.152], [8.47, 10.019, 12.064], [1.761, 1.268, 18.785], [2.455, 5.246, 16.067], [1.362, 3.416, 16.394], [0.485, 0.067, 18.973], [3.171, 0.19, 18.657], [7.469, 3.613, 13.332], [8.873, 4.783, 20.057], [5.434, 6.596, 16.351]]}, "structure_after_r2SCAN": {"cell_angstrom": [10.5, 10.5, 29.0], "elements": "O O O O O Si O Si O O O O Si O Si O Si O Si O O O O Si O Si Si Si O Si O O O Si O Si Si O Si Si O O Si O O Si O Si O O O O O O O Si Si O O O O Si O O O O O O Si O O Si O Hf O O O O Hf Hf O O Hf O O Hf O O Hf O Hf O O O O O Hf O Hf O O O O O O O Hf O O O Hf Hf Hf O O Hf O Hf Hf O O O Hf Hf Hf O O O O O O Hf Hf Hf O O Hf O O O O O O Hf Ho O Ho O Ho O Ho Ho O O O O O Ge O Ho O O Ge O O", "tags": "000101110101011001100000000101101110000000101101110011000101111110111101122221211211221121212222121122221221211221121212221111222112111211111212111111111111111111111", "positions_angstrom": [[1.98, 3.914, 7.85], [7.871, 2.614, 7.968], [5.545, 5.747, 6.472], [5.517, 8.537, 10.502], [4.013, 0.08, 5.892], [2.304, 2.324, 12.923], [3.829, 4.868, 10.63], [0.91, 4.717, 11.579], [9.98, 6.447, 5.09], [8.872, 2.063, 15.815], [4.756, 4.007, 8.24], [7.236, 1.669, 18.071], [0.583, 4.335, 8.58], [7.365, 9.834, 9.503], [4.026, 8.598, 11.103], [0.914, 9.46, 8.83], [7.845, 2.907, 6.353], [1.29, 3.177, 11.956], [2.259, 10.183, 9.322], [8.814, 4.104, 5.832], [8.344, 1.584, 5.518], [6.611, 7.559, 8.149], [1.002, 4.284, 5.437], [5.262, 9.753, 6.508], [1.362, 9.98, 6.316], [8.335, 0.04, 6.04], [10.143, 5.045, 5.931], [1.96, 10.201, 12.037], [5.351, 8.254, 5.885], [7.68, 5.424, 10.687], [1.564, 0.848, 13.161], [2.798, 0.661, 8.144], [8.696, 2.427, 13.078], [7.619, 0.268, 10.832], [3.729, 1.999, 12.198], [9.176, 7.733, 5.729], [5.084, 4.227, 6.67], [10.095, 8.07, 7.026], [2.203, 3.553, 6.262], [0.196, 9.522, 7.381], [6.27, 3.27, 6.102], [4.989, 9.603, 8.095], [5.311, 2.062, 11.847], [9.394, 0.018, 7.295], [8.469, 1.534, 10.278], [5.09, 4.304, 9.78], [2.123, 1.965, 5.957], [3.725, 5.646, 12.053], [0.935, 9.0, 12.0], [6.256, 5.401, 9.893], [6.756, 10.362, 6.379], [8.835, 9.25, 5.111], [3.904, 7.215, 11.87], [3.524, 9.692, 12.211], [10.26, 2.956, 8.753], [2.582, 0.539, 6.544], [6.294, 7.138, 6.602], [3.113, 8.884, 9.796], [7.734, 7.048, 5.921], [4.536, 5.104, 13.289], [8.504, 4.154, 10.097], [8.67, 3.694, 15.822], [10.206, 5.452, 12.332], [2.117, 5.539, 12.398], [1.949, 0.555, 10.634], [10.331, 5.324, 7.533], [5.547, 2.928, 10.501], [0.906, 5.019, 10.001], [8.748, 2.777, 9.303], [7.365, 5.057, 12.261], [3.7, 4.014, 5.854], [6.141, 8.858, 9.043], [6.177, 0.715, 11.515], [1.874, 7.365, 22.069], [5.372, 0.682, 23.597], [0.124, 0.995, 21.771], [5.371, 3.489, 23.535], [8.411, 7.156, 16.176], [8.875, 2.115, 22.064], [5.319, 1.144, 17.603], [10.067, 4.368, 15.259], [1.872, 0.682, 23.592], [1.915, 6.533, 17.38], [10.498, 7.706, 17.857], [5.376, 8.742, 23.543], [5.375, 7.366, 22.074], [5.474, 10.198, 19.433], [8.412, 4.049, 17.383], [3.625, 10.03, 23.169], [1.898, 2.21, 19.994], [0.126, 10.032, 23.167], [7.393, 4.188, 14.907], [3.624, 0.996, 21.777], [8.874, 5.929, 23.594], [5.369, 5.928, 23.597], [7.128, 8.774, 21.592], [9.217, 1.084, 17.717], [0.124, 6.248, 21.775], [7.343, 3.415, 19.287], [0.364, 2.345, 17.832], [1.872, 5.928, 23.59], [3.624, 6.249, 21.774], [1.87, 3.489, 23.53], [7.123, 6.25, 21.782], [2.847, 2.64, 17.746], [3.617, 3.518, 21.58], [0.121, 4.778, 23.159], [3.557, 7.799, 17.875], [0.124, 8.769, 21.589], [10.024, 10.375, 16.182], [0.149, 3.846, 19.474], [3.62, 4.779, 23.161], [5.373, 2.114, 22.068], [1.865, 4.79, 19.963], [1.855, 8.08, 19.886], [7.125, 10.032, 23.173], [5.286, 7.623, 19.926], [1.873, 2.114, 22.061], [7.052, 9.045, 19.547], [1.877, 8.74, 23.538], [8.873, 3.49, 23.533], [0.119, 3.52, 21.576], [9.904, 8.399, 15.802], [3.436, 3.719, 19.439], [10.463, 8.83, 19.478], [6.877, 7.894, 17.934], [7.122, 3.523, 21.582], [7.124, 1.0, 21.783], [8.876, 8.741, 23.546], [5.322, 2.697, 19.683], [5.94, 2.754, 13.181], [7.122, 4.779, 23.166], [5.248, 6.506, 18.085], [3.701, 8.998, 19.454], [5.139, 2.602, 16.367], [8.879, 0.683, 23.594], [6.681, 8.324, 15.924], [3.758, 5.191, 18.124], [1.266, 7.5, 15.76], [6.569, 5.22, 18.761], [9.055, 2.246, 19.8], [3.633, 8.772, 21.587], [8.798, 7.655, 19.976], [8.875, 7.368, 22.074], [8.7, 6.202, 18.165], [9.984, 7.713, 13.939], [0.774, 5.989, 14.192], [7.995, 9.37, 14.869], [9.083, 0.594, 14.052], [8.371, 6.838, 10.563], [9.543, 8.013, 11.869], [4.699, 4.429, 15.259], [2.48, 3.02, 14.363], [0.52, 5.092, 17.788], [5.785, 9.998, 16.58], [8.678, 9.937, 18.821], [8.508, 10.02, 11.985], [1.856, 1.282, 18.478], [2.491, 5.282, 15.842], [1.397, 3.473, 16.185], [0.587, 0.084, 18.745], [3.261, 0.197, 18.355], [7.479, 3.62, 13.204], [8.968, 4.795, 19.806], [5.51, 6.555, 16.067]]}, "notes_on_the_results": {"known_limit": "Where our DFT code holds a lanthanide's 4f shell in the core, it uses pslibrary's PAW files with an added f projector. That projector was set by agreement with VASP, so a repeat in VASP isn't wholly independent. "}, "run_times": ["melt and quench of 2 cells with the learned potential PET-MAD, 64 runs (165 atoms): 2,125 to 6,753 s each on 4 vCPUs (AMD EPYC, Intel Xeon).", "r²SCAN relaxation in our DFT code, 128 runs (165 atoms): 125 to 867 s each on 16 vCPUs (AMD EPYC, Intel Xeon).", "HSE06 single point in our DFT code, 4 runs (165 atoms): 452 to 1,089 s each on 16 vCPUs (AMD EPYC, Intel Xeon)."]}